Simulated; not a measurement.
{"material": "amorphous Si₃N₄", "defect": "In in place of Si", "method": "These results are calculated by density functional theory, in the hybrid HSE06 unless a key names another functional. The film is modelled by 6 periodic cells, with no surface, which were chosen from 32 for a low energy, a wide gap and few dangling bonds. First learned NEP potentials quenched them from the melt at about 20 K/ps and a chosen density, with springs against gas molecules, and the learned PET-MAD-S 1.6 annealed those. r²SCAN then aged each by keeping whichever of over 100 local disturbances lowered it, and r²SCAN+rVV10 relaxed it to zero stress. Plain r²SCAN then relaxed its atoms once more. Each site is a random Si atom of a cell. The film only relaxes about the defect, and isn't melted or annealed with it, so an impurity that was there during growth may be bonded otherwise. Our plane-wave PAW DFT code relaxed each charge at fixed volume and spin, first in r²SCAN (500 eV) from distorted starts and from the neighbouring charges' structures, and then in HSE06 (450 eV) from the best of those, at Γ. Spin–orbit coupling and zero-point motion are left out. Charged cells have Kumagai and Oba's correction, and vertical levels that of Gake et al., both in our own code, with the film's dielectric constants from perturbation theory in r²SCAN, at Γ in one to three of its cells.", "known_error": "In our tests, mostly on vacancies, H and main-group guests in oxides and nitrides, a site's thermodynamic level in HSE06 moved by 0.05 eV in VASP at the same structures (root mean square), by 0.2 in a cell four times as large, and by 0.2 with 60% more starts, which moved a mean of six sites by 0.1. Most hardly moved, and a few by 1 eV or more. Those starts moved HSE06's vertical levels by 0.4 eV, and formation energies in both HSE06 and r²SCAN by 0.2, apart from two sites in Si₃N₄. Where we compared them, HSE06's gaps of such cells lay from about 1.5 eV under measured ones (SiO₂ and AlN) to about 1 over (Nb₂O₅), so whether a level near an edge is in a real film's gap isn't settled.", "check_against_measurements": "We found no measured level of an identified defect in an amorphous nitride. In HSE06, eleven vertical levels in amorphous oxides were 0.9 eV from measured absorption, photoemission and detrapping energies (root mean square), which misses our bar of 0.6, though an absorption also has the attraction that these leave out. The error in a change was 1.2 eV, against 2.1 for predicting none. HSE06's thermodynamic levels in two silicate glasses failed against redox potentials in melts: under 80% of pairs were in order, and changes were worse than predicting none. A melt compensates each charge and these cells don't, and the errors follow the defect's charge, by about 1 eV for each unit.", "warnings": [], "definitions": "A level is the Fermi level at which two relaxed charges are equal in energy, whatever barrier lies between them. A vertical level keeps the atoms of its first charge, and has no attraction between electron and hole. Each method's edges are its own highest filled and lowest empty levels of the same cell with nothing added. They can be tail states, and they and the film's own traps can lie on the miscoordinated atoms that a fast quench leaves. U is the level at which a charge gains an electron less that at which it loses one. It is given only at sites where every carrier is on or beside the defect, and the spin on the In changes in both steps with no bond between anions made or broken, so its mean needn't be the difference of the mean levels. A carrier counts as spread if under about half of it lies in a sphere of 15 atoms' volume. So small a cell can't hold a shallow, hydrogen-like state. A state with no unpaired electron is spin-restricted. Each method has its own state of each charge, which is the lowest that it found, except that one with a spread carrier has to be 0.7 eV lower to count, and one with a carrier trapped elsewhere 0.5 eV. Charges that weren't tried can be lower, as the film itself can trap further carriers. A bond is any contact within 0.45 Å of the covalent radii's sum that no third atom bridges at over 80°. Formation energies have the Fermi level at the method's own valence edge, and exchange atoms with tetragonal In and Si. They leave out what the glass itself gained, where undoing the defect shows a gain. If the In held all the change, its formal valence would be the charge plus 4.", "charges_tried": ["0", "−1", "−2", "−3"], "sites": 6, "levels": [{"charges": "0/−1", "above_valence_edge_in_hse06_ev": {"mean": 0.8, "standard_deviation": 0.34, "sites": 6}, "below_conduction_edge_in_hse06_ev": {"mean": 3.41, "standard_deviation": 0.4, "sites": 6}, "above_valence_edge_by_site_in_hse06_ev": [0.68, 0.69, 1.5, 0.66, 0.69, 0.6], "above_valence_edge_where_all_carriers_are_on_or_beside_the_defect_in_hse06_ev": {"mean": 1.1, "standard_deviation": 0.57, "sites": 2}, "above_valence_edge_in_r2scan_ev": {"mean": 0.31, "standard_deviation": 0.36, "sites": 6}, "notes_on_hse06": ["At 4 of the 6 sites a carrier lies mainly on the film's atoms beyond the defect's first neighbours at charge 0, in a trap that the film has anyway or that the defect made.", "At 2 of the 6 sites the spin changes on the atoms beside the In, and hardly on the In itself."]}, {"charges": "−1/−2", "above_valence_edge_in_hse06_ev": {"mean": 3.43, "standard_deviation": 0.24, "sites": 6}, "below_conduction_edge_in_hse06_ev": {"mean": 0.78, "standard_deviation": 0.21, "sites": 6}, "above_valence_edge_by_site_in_hse06_ev": [3.41, 3.79, 3.59, 3.29, 3.11, 3.38], "above_valence_edge_where_all_carriers_are_on_or_beside_the_defect_in_hse06_ev": {"mean": 3.44, "standard_deviation": 0.21, "sites": 2}, "above_valence_edge_in_r2scan_ev": {"mean": 2.66, "standard_deviation": 0.25, "sites": 6}, "notes_on_hse06": ["At 4 of the 6 sites a carrier lies mainly on the film's atoms beyond the defect's first neighbours at charge −2, in a trap that the film has anyway or that the defect made."]}, {"charges": "−2/−3", "above_valence_edge_in_hse06_ev": {"mean": 3.42, "standard_deviation": 0.43, "sites": 6}, "below_conduction_edge_in_hse06_ev": {"mean": 0.79, "standard_deviation": 0.49, "sites": 6}, "above_valence_edge_by_site_in_hse06_ev": [3.39, 3.6, 2.99, 2.89, 4.05, 3.57], "above_valence_edge_where_all_carriers_are_on_or_beside_the_defect_in_hse06_ev": {"mean": 2.94, "standard_deviation": 0.07, "sites": 2}, "above_valence_edge_in_r2scan_ev": {"mean": 2.79, "standard_deviation": 0.45, "sites": 6}, "notes_on_hse06": ["At 3 of the 6 sites a carrier lies mainly on the film's atoms beyond the defect's first neighbours at charge −2 and −3, in a trap that the film has anyway or that the defect made.", "At 1 of the 6 sites a carrier lies mainly on the film's atoms beyond the defect's first neighbours at charge −2, in a trap that the film has anyway or that the defect made."]}, {"charges": "−1/−3", "above_valence_edge_in_hse06_ev": {"mean": 3.42, "standard_deviation": 0.21, "sites": 6}, "below_conduction_edge_in_hse06_ev": {"mean": 0.79, "standard_deviation": 0.26, "sites": 6}, "above_valence_edge_by_site_in_hse06_ev": [3.4, 3.7, 3.29, 3.09, 3.58, 3.47], "above_valence_edge_where_all_carriers_are_on_or_beside_the_defect_in_hse06_ev": {"mean": 3.36, "standard_deviation": 0.31, "sites": 3}, "above_valence_edge_in_r2scan_ev": {"mean": 2.73, "standard_deviation": 0.24, "sites": 6}, "notes_on_hse06": ["At 3 of the 6 sites a carrier lies mainly on the film's atoms beyond the defect's first neighbours at charge −3, in a trap that the film has anyway or that the defect made."]}], "vertical_levels": [{"from_charge": "0", "to_charge": "−1", "above_valence_edge_in_hse06_ev": {"mean": 2.33, "standard_deviation": 0.89, "sites": 2}, "below_conduction_edge_in_hse06_ev": {"mean": 1.82, "standard_deviation": 0.83, "sites": 2}, "above_valence_edge_by_site_in_hse06_ev": [null, null, 2.96, null, 1.7, null], "notes_on_hse06": ["At 4 of the 6 sites there is no value, as a carrier lay away from the defect, the orbital nearest the gap wasn't the defect's, the changed state wasn't found on it, or a calculation failed. The mean leaves such sites out."]}, {"from_charge": "−2", "to_charge": "−1", "above_valence_edge_in_hse06_ev": {"mean": 1.78, "standard_deviation": 0.28, "sites": 2}, "below_conduction_edge_in_hse06_ev": {"mean": 2.38, "standard_deviation": 0.25, "sites": 2}, "above_valence_edge_by_site_in_hse06_ev": [null, null, 1.98, 1.58, null, null], "notes_on_hse06": ["At 4 of the 6 sites there is no value, as a carrier lay away from the defect, the orbital nearest the gap wasn't the defect's, the changed state wasn't found on it, or a calculation failed. The mean leaves such sites out."]}, {"from_charge": "−2", "to_charge": "−3", "above_valence_edge_in_hse06_ev": {"mean": 4.27, "standard_deviation": 0.2, "sites": 2}, "below_conduction_edge_in_hse06_ev": {"mean": -0.11, "standard_deviation": 0.17, "sites": 2}, "above_valence_edge_by_site_in_hse06_ev": [null, null, 4.41, 4.13, null, null], "notes_on_hse06": ["At 4 of the 6 sites there is no value, as a carrier lay away from the defect, the orbital nearest the gap wasn't the defect's, the changed state wasn't found on it, or a calculation failed. The mean leaves such sites out.", "At 1 of the 6 sites it lies within the conduction band."]}, {"from_charge": "−3", "to_charge": "−2", "above_valence_edge_in_hse06_ev": {"mean": 1.82, "standard_deviation": 0.44, "sites": 3}, "below_conduction_edge_in_hse06_ev": {"mean": 2.44, "standard_deviation": 0.26, "sites": 3}, "above_valence_edge_by_site_in_hse06_ev": [null, 2.33, 1.65, 1.49, null, null], "notes_on_hse06": ["At 3 of the 6 sites there is no value, as a carrier lay away from the defect, the orbital nearest the gap wasn't the defect's, the changed state wasn't found on it, or a calculation failed. The mean leaves such sites out."]}], "u_by_charge_in_hse06_ev": {"−2": {"mean": -0.5, "standard_deviation": 0.14, "sites": 2}}, "states_in_hse06": [{"charge": "0", "sites_by_where_its_carriers_lie": {"some trapped elsewhere in the film": 4, "on or beside the defect": 2}, "sites_where_it_is_the_lowest_of_the_charges_tried_somewhere_in_the_gap": 6, "sites_by_unpaired_electrons": {"1": 6}, "sites_by_element_with_most_spin": {"N": 6}, "the_guests_spin_and_bonds_are_of": "the 2 of these sites with no carrier elsewhere", "spin_on_the_added_In_where_the_state_has_unpaired_electrons": {"mean": 0.0, "standard_deviation": 0.01, "sites": 2}, "bonds_of_the_added_In": {"N": {"mean_number": 3.5, "mean_length_angstrom": 2.07}}, "formation_energy_in_r2scan_ev": {"mean": 4.56, "standard_deviation": 0.81, "sites": 6}}, {"charge": "−1", "sites_where_it_is_the_lowest_of_the_charges_tried_somewhere_in_the_gap": 6, "sites_by_unpaired_electrons": {"0": 6}, "bonds_of_the_added_In": {"N": {"mean_number": 3.8, "mean_length_angstrom": 2.06}}, "formation_energy_in_r2scan_ev": {"mean": 4.87, "standard_deviation": 0.69, "sites": 6}}, {"charge": "−2", "sites_by_where_its_carriers_lie": {"some trapped elsewhere in the film": 4, "on or beside the defect": 2}, "sites_where_it_is_the_lowest_of_the_charges_tried_somewhere_in_the_gap": 2, "sites_by_unpaired_electrons": {"1": 6}, "sites_by_element_with_most_spin": {"Si": 4, "In": 2}, "the_guests_spin_and_bonds_are_of": "the 2 of these sites with no carrier elsewhere", "spin_on_the_added_In_where_the_state_has_unpaired_electrons": {"mean": 0.52, "standard_deviation": 0.04, "sites": 2}, "bonds_of_the_added_In": {"N": {"mean_number": 3.5, "mean_length_angstrom": 2.26}}, "formation_energy_in_r2scan_ev": {"mean": 7.52, "standard_deviation": 0.8, "sites": 6}}, {"charge": "−3", "sites_by_where_its_carriers_lie": {"some trapped elsewhere in the film": 3, "on or beside the defect": 3}, "sites_where_it_is_the_lowest_of_the_charges_tried_somewhere_in_the_gap": 6, "sites_by_unpaired_electrons": {"0": 6}, "the_guests_spin_and_bonds_are_of": "the 3 of these sites with no carrier elsewhere", "bonds_of_the_added_In": {"N": {"mean_number": 3.3, "mean_length_angstrom": 2.23}, "Si": {"mean_number": 1.0, "mean_length_angstrom": 2.74}}, "formation_energy_in_r2scan_ev": {"mean": 10.32, "standard_deviation": 0.67, "sites": 6}}], "film": {"cells": 6, "atoms_in_a_cell": {"N": 64, "Si": 48}, "atoms_of_all_its_cells_by_number_of_bonds_in_r2scan": {"N": {"2": 9, "3": 355, "4": 20}, "Si": {"4": 277, "5": 11}}, "density_in_r2scan_rvv10_g_per_cm3": 3.07, "static_dielectric_constant_in_r2scan": 8.51, "electronic_dielectric_constant_in_r2scan": 4.21, "gap_in_hse06_ev": 4.21, "gap_in_r2scan_ev": 3.29, "cells_found_to_trap_one_hole_stably_with_nothing_added_in_hse06": "6 of 6", "level_of_that_hole_above_valence_edge_in_hse06_ev": {"mean": 0.37, "standard_deviation": 0.08, "sites": 6}, "cells_found_to_trap_one_electron_stably_with_nothing_added_in_hse06": "6 of 6", "level_of_that_electron_above_valence_edge_in_hse06_ev": {"mean": 3.05, "standard_deviation": 0.23, "sites": 6}}, "run_times": ["a batch of r²SCAN relaxations in our DFT code, 120 runs (112 atoms): 10 to 577 s each on 16 vCPUs (AMD EPYC, Intel Xeon).", "a batch of HSE06 relaxations in our DFT code, 36 runs (112 atoms): 22 to 421 s each on 16 vCPUs (AMD EPYC, Intel Xeon).", "a batch of HSE06 single points in our DFT code, 4 runs (112 atoms): 29 to 120 s each on 16 vCPUs (AMD EPYC)."]}